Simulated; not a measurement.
{"title": "Zn dissolved in C49 TiSi₂", "series": ["Guests in C49 TiSi₂, between the sites", "Guests in C49 TiSi₂, on the Si site", "Guests in C49 TiSi₂, on the Ti site", "Zn in silicides, between the sites", "Zn in silicides, on a metal's site", "Zn in silicides, on a non-metal's site"], "method": "Plane-wave PAW DFT in our DFT code, in a neutral periodic cell of the ideal crystal, of fixed size, at 0 K, with no zero-point energy or spin–orbit coupling. The learned potential PET-OMat-S 1.0 proposed starting structures, and gives none of the values. r²SCAN relaxed them with quicker settings: a 2×2×2 k-mesh, a smearing of 0.2 eV, coarser grids, larger cores for a host's late metals, and plane waves that fade out around 390 eV. r²SCAN's energies are single points at those structures, on a 5×5×5 mesh (interpolated from a coarser one) with that cutoff at 390 eV and a search for lower electronic and magnetic states, and are extrapolated from a smearing of 0.1 eV to none. PBEsol, RPBE and optB86b-vdW gave single points on the coarse mesh, with spin only where r²SCAN has moments and with those structures stretched to each one's own lattice, and take r²SCAN's correction for the mesh.", "definitions": "A solution energy is that of putting one guest atom in the crystal, and is positive where that costs energy. The guest comes from hexagonal close-packed Zn. A removed host atom goes to a reservoir at either of two limits. Each is where the host meets that pure element (hexagonal close-packed Ti; diamond-cubic Si) or, if that comes first, where the other element's vacancies cost nothing. Each method has its own limits, which are named as in r²SCAN. These are outer bounds, which ignore antisites, the host's other compounds and any that the guest would form. A relaxation volume is by how much the defect would swell the crystal at a fixed shape (which the bulk modulus also assumes), from the cell's pressure. The strain energy is roughly what that swelling would take off the solution energy, and hasn't been taken off. A route's highest saddle includes the making of any vacancy, and so is its activation energy in equilibrium, along its easiest direction. Routes and sites that aren't listed aren't compared, and may be lower.", "known_errors": "These solution energies haven't been checked against measurements. Interstitials' barriers in compounds haven't been checked against measurements. In compounds, activation energies were on average 51% off the measured ones, and 9 of 10 were too high. That misses our mark for the values. In tests, a final mesh 1.6 times as dense moved 9 solution energies by 0.03 eV on average (0.9% of their size, and 0.06 eV at most). Cells of twice the size moved 15 solution energies by 0.05 eV on average (1.4% of their size, and 0.19 eV at most). VASP in our DFT code's place moved 9 solution energies by 0.01 eV on average (0.3% of their size, and 0.03 eV at most).", "host": {"name": "C49 TiSi₂", "structure": "ZrSi₂ type (C49)", "space_group": "Cmcm (63)", "r²SCAN lattice constants, Å": [3.527, 13.514, 3.565], "r²SCAN bulk modulus, GPa": 139, "supercell": "120 sites, at least 13.2 Å from their images", "formation energy, eV per atom": {"r²SCAN": -0.55, "PBEsol": -0.67, "RPBE": -0.52, "optB86b-vdW": -0.57}, "r²SCAN mean Bader charges, e": {"Ti": 1.25, "Si": -0.62}, "r²SCAN chemical potentials, in eV from the pure elements'": {"Ti-rich (where Si vacancies cost nothing)": {"Ti": -0.25, "Si": -0.71}, "Si-rich": {"Ti": -1.66, "Si": 0.0}}}, "sites": {"on the Ti site": {"solution energy, eV": {"against pure Ti": {"r²SCAN": 4.34, "PBEsol": 4.16, "RPBE": 3.91, "optB86b-vdW": 4.08}, "Ti-rich (where Si vacancies cost nothing)": {"r²SCAN": 4.09, "PBEsol": 4.16, "RPBE": 3.72, "optB86b-vdW": 4.08}, "Si-rich": {"r²SCAN": 2.68, "PBEsol": 2.14, "RPBE": 2.34, "optB86b-vdW": 2.38}}, "agreement": "r²SCAN, PBEsol, RPBE and optB86b-vdW put its value against pure Ti from 3.91 to 4.34 eV, a spread of 10% of r²SCAN's value.", "in r²SCAN": {"guest's nearest atoms' distances, Å": {"Si": [2.44, 2.44, 2.53, 2.71, 2.71, 2.78, 2.78, 2.79, 2.79, 2.87], "Ti": [3.11]}, "guest's Bader charge, e": 0.44, "guest's Bader volume, Å³": 11.4, "guest's moment, μB": 0.0, "relaxation volume, Å³": 4.5, "those distances in the perfect crystal, Å": {"Si": [2.58, 2.58, 2.58, 2.58, 2.66, 2.66, 2.66, 2.66, 2.81, 2.81], "Ti": [3.31, 3.31]}, "guest's distance from the site, Å": 0.35, "largest move of a host atom, Å": 0.1, "strain energy of the fixed cell, eV": 0.01, "atoms around the guest (x y z from it, Å)": "Si -1.85 0.61 1.47; Si 1.85 0.61 1.47; Si 0.00 -2.05 1.48; Si 1.78 -2.01 -0.36; Si -1.79 -2.01 -0.36; Si 1.72 0.52 -2.12; Si -1.72 0.52 -2.12; Si 1.77 2.13 -0.37; Si -1.77 2.13 -0.37; Si 0.00 -1.93 -2.13; Ti 0.00 2.76 1.43; Ti 0.00 -0.02 3.20; Ti 0.00 2.75 -2.14"}}, "on the Si site": {"solution energy, eV": {"against pure Si": {"r²SCAN": 0.04, "PBEsol": 0.25, "RPBE": 0.12, "optB86b-vdW": 0.12}, "Ti-rich (where Si vacancies cost nothing)": {"r²SCAN": -0.67, "PBEsol": -0.76, "RPBE": -0.56, "optB86b-vdW": -0.73}, "Si-rich": {"r²SCAN": 0.04, "PBEsol": 0.25, "RPBE": 0.12, "optB86b-vdW": 0.12}}, "agreement": "r²SCAN, PBEsol, RPBE and optB86b-vdW put its value against pure Si from 0.04 to 0.25 eV.", "in r²SCAN": {"guest's nearest atoms' distances, Å": {"Si": [2.5, 2.5, 2.5, 2.5, 3.05, 3.06, 3.09, 3.09], "Ti": [2.72, 2.72, 2.73, 2.73]}, "guest's Bader charge, e": -0.15, "guest's Bader volume, Å³": 13.4, "guest's moment, μB": 0.0, "relaxation volume, Å³": 0.7, "those distances in the perfect crystal, Å": {"Si": [2.51, 2.51, 2.51, 2.51, 3.13, 3.13, 3.15, 3.15], "Ti": [2.66, 2.66, 2.66, 2.66]}, "guest's distance from the site, Å": 0.0, "largest move of a host atom, Å": 0.07, "strain energy of the fixed cell, eV": 0.0, "atoms around the guest (x y z from it, Å)": "Si 1.76 0.01 1.77; Si 1.76 0.01 -1.77; Si -1.76 0.01 -1.77; Si -1.76 0.01 1.77; Ti -1.81 2.03 0.00; Ti 1.81 2.03 0.00; Ti 0.00 -2.02 1.83; Ti 0.00 -2.02 -1.84; Si -1.73 -2.52 0.00; Si 1.73 -2.52 0.00; Si 0.00 2.54 1.76; Si 0.00 2.54 -1.77", "each Wyckoff site's energy over the lowest, with the quicker settings, eV": [["4c", 0.05], ["4c", 0.0]]}}, "added, as an interstitial": {"solution energy, eV": {"r²SCAN": 3.58, "PBEsol": 3.64, "RPBE": 3.55, "optB86b-vdW": 3.57}, "agreement": "r²SCAN, PBEsol, RPBE and optB86b-vdW put it from 3.55 to 3.64 eV, a spread of 3% of r²SCAN's value.", "in r²SCAN": {"form": "The guest lies off the sites, 1.76 Å from the nearest.", "guest's nearest atoms' distances, Å": {"Si": [2.19, 2.24, 2.24, 2.26, 2.26], "Ti": [2.76, 2.76, 2.76, 2.76, 2.81]}, "guest's Bader charge, e": -0.75, "guest's Bader volume, Å³": 12.8, "guest's moment, μB": 0.0, "relaxation volume, Å³": 20.4, "atoms around the guest (x y z from it, Å)": "Si 0.00 2.19 0.00; Si 2.05 -0.92 0.00; Si -2.05 -0.92 0.00; Si 0.00 -0.92 -2.06; Si 0.00 -0.92 2.06; Ti -1.76 1.15 -1.79; Ti 1.76 1.15 -1.79; Ti 1.76 1.15 1.79; Ti -1.76 1.15 1.79; Ti 0.00 -2.81 0.00", "strain energy of the fixed cell, eV": 0.11}}}, "compared": {"Ti-rich (where Si vacancies cost nothing)": {"lowest of these sites": {"r²SCAN": "Si site", "PBEsol": "Si site", "RPBE": "Si site", "optB86b-vdW": "Si site"}, "each route's highest saddle over the guest on its lowest site, eV": {"as an interstitial": {"r²SCAN": 5.85, "PBEsol": 6.0, "RPBE": 5.5, "optB86b-vdW": 5.85}, "by Si vacancies": {"r²SCAN": 1.05, "PBEsol": 0.95, "RPBE": 0.86, "optB86b-vdW": 0.82}}, "lowest of these routes": {"r²SCAN": "by Si vacancies", "PBEsol": "by Si vacancies", "RPBE": "by Si vacancies", "optB86b-vdW": "by Si vacancies"}}, "Si-rich": {"lowest of these sites": {"r²SCAN": "Si site", "PBEsol": "Si site", "RPBE": "Si site", "optB86b-vdW": "Si site"}, "each route's highest saddle over the guest on its lowest site, eV": {"as an interstitial": {"r²SCAN": 5.15, "PBEsol": 4.99, "RPBE": 4.81, "optB86b-vdW": 5.0}, "by Si vacancies": {"r²SCAN": 1.75, "PBEsol": 1.96, "RPBE": 1.54, "optB86b-vdW": 1.67}}, "lowest of these routes": {"r²SCAN": "by Si vacancies", "PBEsol": "by Si vacancies", "RPBE": "by Si vacancies", "optB86b-vdW": "by Si vacancies"}}}, "run_times": ["r²SCAN relaxation of the perfect supercell, in our DFT code (120 atoms): 64 s on 16 vCPUs (AMD EPYC).", "r²SCAN single points at the full cutoff, on the fine mesh with a search for lower electronic states, and on the coarse mesh, in our DFT code, 10 runs (120 to 121 atoms): 25 to 37 s each on one H100.", "single points in PBEsol, RPBE, optB86b-vdW, in our DFT code, 4 runs (120 to 121 atoms): 9 to 31 s each on one H100.", "relaxations of a reference crystal or molecule in each functional, in our DFT code, 8 runs (2 to 8 atoms): 5 to 69 s each on 8 vCPUs (AMD EPYC).", "a search for single sites' forms with the learned potential PET-OMat-S 1.0, which only proposes structures, 2 runs (120 atoms): 62 to 78 s each on 4 vCPUs (AMD EPYC).", "r²SCAN relaxations of one site, in our DFT code, 2 runs (120 atoms): 132 to 149 s each on 8 vCPUs (AMD EPYC, Intel Xeon).", "a search for forms and paths with the learned potential PET-OMat-S 1.0, which only proposes structures, 2 runs (121 atoms): 884 to 1,137 s each on 8 vCPUs (Intel Xeon).", "a stretch of the search for the lowest path, which is many r²SCAN relaxations and elastic bands, in our DFT code (121 atoms): 239 s on one H100."]}